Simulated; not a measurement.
{"step": "WOF4* + H* → WOF3* + HF*", "face": "tetragonal WSi₂(112)", "about": "Part of a network of reactions for the thermal atomic layer deposition of WSi2 on itself. The slab was cut from the crystal at rev-vdW-DF2's lattice (a = 3.226, c = 7.858 Å), and is 8.4 Å thick, with its lowest 57% of atoms held and Si outermost. In rev-vdW-DF2 it had the lowest surface energy of 19 endings of 9 low-index faces that aren't polar, each in its smallest cell, at chemical potentials midway between those of the film's equilibria with its two neighbouring solids. In rev-vdW-DF2's tests of this slab with Cl, CO and an adatom, a finer k-mesh than the energies' moved an energy of adsorption by up to 0.005 eV (0.3%), a wider cell (where the site was the same) by 0.04 eV (2.4%), and more held layers by 0.09 eV (5.5%), where the percentages are of those energies' mean size. Its outer atoms shift off their symmetric places, in patterns that lie within 0.02 eV a cell of one another. The film is taken to be this form of the crystal, though it may grow in another, or be amorphous.", "method": "Plane-wave PAW DFT in our DFT code. rev-vdW-DF2 made the structures and vibrations, from starts that learned potentials proposed, and r²SCAN+rVV10, optB88-vdW and RPBE are single points on those structures. optB88-vdW is close kin to rev-vdW-DF2, so their agreement shows little, and RPBE has no dispersion, so it binds large fragments too weakly. A star marks what is adsorbed. Each fragment is alone in its cell on a clean face, where a film that grows is crowded and rough. Energies are electronic, with no zero-point energy unless they say so. The slab is W24Si60, with its lowest 48 atoms held, in a cell of 1.24 nm² by 27.5 Å, with a dipole correction. Its k-mesh is 2×2 shifted for structures and 3×3 for energies, which are extrapolated from a Gaussian smearing of 0.2 eV. Each energy had a search for lower electronic states. rev-vdW-DF2's also tested for a magnet, and the other methods have spin only where it found one. Wavenumbers are with the slab held still, so by the reduced mass the stretch of a bond to one of its atoms is too low, by up to about half where that atom is much the lighter. Reactants and products are each at their lowest found, and apart, from runs that aren't among those timed here. For a metal complex that any cycle doses, a whole silane, H2, O2, O3 and N2O, that is only among the forms in which it lands from the gas. Atoms count as bonded within 1.22 times the sum of their covalent radii plus 0.1 Å, and hollows of different stacking aren't told apart.", "search": "The learned potential PET-MAD began 18 scans and 40 guesses with the bonds half made, and refined the lowest, which it also tried at 24 other places. Another learned potential climbed from 32 copies of the lowest tops. DFT tried 4 of the lowest paths, and a lower one may exist. Moves between sites and conformers are taken to be faster than the step. One calculator jumped between all these structures, which is the likely cause of any warning on its trajectory's energy.", "known_errors": ["Against 15 barriers of small molecules on Ru, Rh, Ir and NiAl, derived from measurements (three are those of functionals that match molecular beams, one of them RPBE), the mean absolute error was 0.41 eV (46% of the mean size) in rev-vdW-DF2, 0.50 (55%) in r²SCAN+rVV10, 0.35 (39%) in optB88-vdW and 0.16 (18%) in RPBE. On average rev-vdW-DF2 put the 7 from the gas 0.56 eV (77%) too low, the 5 splittings on the surface 0.29 eV (31%) too low and the 3 recombinations 0.28 eV (22%) too high. In rev-vdW-DF2, 29 differences between them of over 0.2 eV (0.87 on average) were 58% off, and 86% had the right sign. So rev-vdW-DF2 missed our pass mark (0.2 eV and 25%, with differences under 50% off and 85% right in sign). RPBE met it. Trends between faces are barely tested. No measured case had a halogen, a precursor or a large ligand, or was on Mo or a silicide.", "In all 26 whole reactions that were checked against tabulated enthalpies (of metal halides, carbonyls and RuO₄), all four methods put the way from the gaseous precursor to the film too far uphill, by a mean 1.6 to 1.9 eV a molecule (47% to 57% of the mean size). Their spread doesn't show this error, and how it's shared among the steps is unknown.", "A random 162 steps were searched again on PET-MAD alone, about three times as hard and from another seed. In rev-vdW-DF2 its top was over 0.1 eV lower (about 14% of a typical barrier) in 24, and that much higher in 11. Only 10 of the lower ones were converged saddles that lead to the products, and those were at most 0.5 eV lower.", "As a test of the program alone, VASP made r²SCAN+rVV10 single points on the same structures for 1099 steps of smaller fragments without spin. Its barriers differed from our DFT code's by a mean 0.004 eV (0.6% of their mean size), and by at most 0.03."], "outcome": "The top is a saddle that was converged on DFT's forces, with a negative curvature along its mode. DFT relaxations from its two sides gave the structures before and after it. Those could stop at 0.05 eV/Å, so either may be a shelf and no true minimum.", "top_above_the_reactants_eV": {"rev-vdW-DF2": 1.55, "r²SCAN+rVV10": 1.6, "optB88-vdW": 1.65, "RPBE": 1.77, "range": "0.22 eV, 13% of their mean size (0.10 eV without RPBE)"}, "reaction_energy_eV": {"rev-vdW-DF2": -0.32, "r²SCAN+rVV10": -0.47, "optB88-vdW": -0.18, "RPBE": 0.15, "range": "0.62 eV, 221% of their mean size (0.29 eV without RPBE)", "signs": "differ, but only by RPBE's"}, "rates": {"about": "By transition-state theory, at kT/h over the highest in free energy of the top and the two sides, with no tunnelling, diffusion or count of equivalent paths. Where two fragments meet, a constant is per site, and is to be multiplied by both coverages. The adsorbate's atoms vibrate harmonically on a rigid slab, with imaginary modes and those under 50 cm⁻¹ raised to that, which understates the entropy of what is loosely bound.", "°C": [200, 300, 400], "forward": {"rev-vdW-DF2_zero_point_change_to_the_top_eV": -0.1, "rev-vdW-DF2_prefactor_over_the_top_at_300_°C_per_s": "4.6e+12", "log10_rate_constant_per_s": {"rev-vdW-DF2": [-2.8, -0.1, 1.8], "r²SCAN+rVV10": [-3.3, -0.5, 1.5], "optB88-vdW": [-3.9, -0.9, 1.1], "RPBE": [-5.2, -2.0, 0.2], "range": [2.4, 1.9, 1.6], "range_without_RPBE": [1.1, 0.8, 0.7]}}, "backward": {"rev-vdW-DF2_zero_point_change_to_the_top_eV": -0.13, "rev-vdW-DF2_prefactor_over_the_top_at_300_°C_per_s": "2.1e+12", "log10_rate_constant_per_s": {"rev-vdW-DF2": [-6.3, -3.1, -0.8], "r²SCAN+rVV10": [-8.3, -4.7, -2.2], "optB88-vdW": [-5.8, -2.7, -0.5], "RPBE": [-3.6, -0.8, 1.1], "range": [4.7, 3.9, 3.3], "range_without_RPBE": [2.5, 2.0, 1.7]}}}, "in_rev-vdW-DF2": {"apart": {"WOF4*": "W to 1 Si", "H*": "H to 1 Si", "WOF3*": "W to 2 Si and 1 W; F to 1 Si; O to 1 Si", "HF*": "no bond to the slab"}, "along_the_path": {"before": {"eV_against_the_top_on_the_structures_mesh": -0.97, "parting_W1–F4_Å": 1.88, "forming_F4–H7_Å": 2.81, "bonded": "W to 1 Si; H to 1 W"}, "top": {"eV_against_the_top_on_the_structures_mesh": 0.0, "parting_W1–F4_Å": 2.16, "forming_F4–H7_Å": 1.23, "bonded": "W to 1 Si; H to 1 W"}, "after": {"eV_against_the_top_on_the_structures_mesh": -0.69, "parting_W1–F4_Å": 4.2, "forming_F4–H7_Å": 0.95, "bonded": "W to 1 Si"}}, "at_the_top": {"bonds_to_the_slab_Å": {"W1–Si(s)": [2.68], "H7–W(s)": [2.07]}, "own_bonds_Å": {"W1–F2": 1.87, "W1–F3": 1.89, "W1–F4": 2.16, "W1–F5": 1.93, "W1–O6": 1.7, "F4–H7": 1.23}, "bader_charge_e": -0.41, "bader_charges_e": {"W1": 2.68, "F2": -0.6, "F3": -0.64, "F4": -0.67, "F5": -0.66, "O6": -0.76, "H7": 0.23}, "work_function_eV": {"clean": 4.63, "with_it": 5.76}, "d_band_centre_of_the_bonded_atoms_when_clean_eV": -0.31, "largest_move_of_a_slab_atom_Å": 0.18, "wavenumbers_cm-1": "901i 17 26 33 48 83 94 187 198 261 277 294 335 371 418 544 606 655 662 795 989", "structure_Å": "W1 0.00 0.00 2.77; F2 -1.57 -0.72 3.48; F3 -1.07 1.55 2.66; F4 1.34 1.54 2.08; F5 0.28 -1.85 2.32; O6 1.16 -0.02 4.02; H7 1.45 1.58 0.85; Si(s) 0.39 -0.11 0.12; W(s) 1.72 1.68 -1.19"}}, "notes": ["WOF4* is taken as it lands from the gas, with no full bond from its W to the slab. A form with one may be much lower, and may be the one in which it lands on another face."], "run_times": ["a search for a fragment's poses with the learned potential PET-MAD (90 atoms): 1,081 s on 16 vCPUs (AMD EPYC).", "a search for a step's saddles with the learned potential PET-MAD (91 atoms): 3,165 s on 16 vCPUs (AMD EPYC).", "rev-vdW-DF2 search for a saddle and its ends in our DFT code, with the learned potential PET-MAD choosing the steps, 2 runs (91 atoms): 1,310 to 1,767 s each on 16 vCPUs (AMD EPYC).", "rev-vdW-DF2 relaxation of a slab in our DFT code (84 atoms): 26 s on 16 vCPUs (AMD EPYC).", "rev-vdW-DF2 single point on a slab in our DFT code, with a search for lower electronic states, 3 runs (84 to 91 atoms): 15 to 298 s each on 16 vCPUs (AMD EPYC).", "r²SCAN+rVV10 single point on a slab in our DFT code, with a search for lower electronic states, 2 runs (84 to 91 atoms): 90 to 176 s each on 16 vCPUs (AMD EPYC).", "optB88-vdW single point on a slab in our DFT code, with a search for lower electronic states, 2 runs (84 to 91 atoms): 30 to 65 s each on 16 vCPUs (AMD EPYC).", "RPBE single point on a slab in our DFT code, with a search for lower electronic states, 2 runs (84 to 91 atoms): 39 to 53 s each on 16 vCPUs (AMD EPYC, Intel Xeon).", "searches for saddles and their ends with a learned potential, and not DFT (91 atoms): 25 s on one shared H100.", "rev-vdW-DF2 force constants of an adsorbate by finite differences in our DFT code, 2 runs (91 atoms): 356 to 417 s each on 16 vCPUs (AMD EPYC)."]}